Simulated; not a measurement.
{"formula": "C8H8O2", "space_group": "P-1", "property": "relaxed structure and formation energy", "method": {"name": "r²SCAN+rVV10", "program": "dft", "known_error": "On molecular and organic crystals with hydrogen in our tests, none with a Hubbard U, it put 14 formation energies 0.1 eV per atom below their measured enthalpies, and made volumes 5% too small, on average. Its competing phases and elements may have used any of our builds. Put on one zero, their energies agreed within 0.13 meV per atom in nine of ten, but about one magnetic run in fifty ended in another state."}, "notes": ["The hull is built from a list of measured and predicted phases of these elements, in the same method. Most of those were relaxed by a learned potential and then loosely by DFT, which in a few left the potential's cell as it was.", "The formation energy leaves out zero-point energy, which matters with so much hydrogen.", "The cohesive energy is relative to free atoms, and not to free molecules.", "An organic compound can lie far above the hull and still keep, since its bonds change only over high barriers.", "The groups are judged by their atoms' distances, and leave out bonds to metals.", "A label such as C1 counts that element's sites, in the structure's order.", "The formation energy is relative to graphite, H₂ molecules and O₂ molecules.", "Our list of phases has no other structure of this formula, so none was compared.", "In a crystal of molecules, the gap in r²SCAN+rVV10 was typically 35 to 45% narrower than by G₀W₀ in our tests."], "values": {"formation_energy_eV_per_atom": -0.293, "energy_above_hull_meV_per_atom": 134, "cohesive_energy_eV_per_atom": 5.07, "band_gap_eV": 3.33, "gap_is_direct": false, "least_direct_gap_eV": 3.44, "density_g_per_cm3": 1.42, "volume_Å3_per_atom": 8.84, "magnetic_order": "none", "covalent_groups_of_non_metals_per_formula_unit": {"C8H8O2": 1}, "dimensions_of_bonding": 0, "is_polar": false, "nearest_neighbours_Å": {"H–O": 1.01, "C–H": 1.08, "C–O": 1.24, "C–C": 1.38}, "neighbours": {"C1": "3 H (2 at 1.09 and 1 at 1.10 Å) and 1 C at 1.50 Å", "C2 and C7": "3 C at 1.40 to 1.50 Å", "C3, C4, C5 and C6": "1 H at 1.08 Å and 2 C at 1.38 to 1.40 Å (C–C–C 120 to 121°)", "C8": "2 O at 1.24 and 1.32 Å (122° apart) and 1 C at 1.47 Å", "H1, H2, H3, H4, H5, H6 and H7": "1 C at 1.08 to 1.10 Å", "H8": "1 O at 1.01 Å, facing 1 O at 1.58 Å (O–H···O 177°)", "O1": "1 C at 1.24 Å", "O2": "1 H at 1.01 Å and 1 C at 1.32 Å"}, "lowest_mixture_of_other_formulas": [{"formula": "C", "share_of_atoms": 0.389}, {"formula": "H2O", "space_group": "R-3", "share_of_atoms": 0.333, "formation_energy_eV_per_atom": -1.067, "structure_is_from": "the Materials Project"}, {"formula": "CH4", "space_group": "I-43m", "share_of_atoms": 0.278, "formation_energy_eV_per_atom": -0.258, "structure_is_from": "the Materials Project"}], "energy_above_that_mixture_meV_per_atom": 134}, "measured": ["Measured at 100 K: a = 7.283 Å, b = 7.425 Å, c = 7.810 Å, α = 96.07°, β = 108.35° and γ = 117.70° (Hathwar et al., Crystal Growth & Design, 2011; COD 4500433). The relaxed volume is 6.0% smaller. In the measured cell, the relaxed fractional coordinates put every atom but H within 0.12 Å of its measured place, and every H within 0.20 Å. A measured place of H is often rough, above all where it was found with X-rays, which hardly see H and put it too near the atom that it is bonded to.", "Measured: volume 9.41 Å³/atom (100 K, diffraction)."], "structure": {"cell": {"a": 7.12, "b": 7.224, "c": 7.805, "alpha": 95.94, "beta": 108.78, "gamma": 118.36}, "sites": [["C", "2i", 0.0841, 0.3862, 0.1583], ["C", "2i", 0.1653, 0.3133, 0.3244], ["C", "2i", 0.1892, 0.1326, 0.2985], ["C", "2i", 0.2185, 0.4235, 0.5076], ["C", "2i", 0.2634, 0.063, 0.4506], ["C", "2i", 0.2909, 0.3539, 0.6604], ["C", "2i", 0.3139, 0.1728, 0.6329], ["C", "2i", 0.3912, 0.0958, 0.7923], ["H", "2i", 0.105, 0.7287, 0.9301], ["H", "2i", 0.1141, 0.5494, 0.2047], ["H", "2i", 0.1515, 0.0476, 0.1574], ["H", "2i", 0.1747, 0.3908, 0.0678], ["H", "2i", 0.2072, 0.5678, 0.5313], ["H", "2i", 0.2838, 0.9242, 0.4305], ["H", "2i", 0.3332, 0.441, 0.8021], ["H", "2i", 0.4821, 0.1405, 0.0595], ["O", "2i", 0.4249, 0.9435, 0.7734], ["O", "2i", 0.4242, 0.2017, 0.9581]], "relaxed_in": "r²SCAN+rVV10", "before_relaxation": {"source": "a measured one from the Crystallography Open Database", "space_group": "P-1", "cell": {"a": 7.283, "b": 7.425, "c": 7.81, "alpha": 96.07, "beta": 108.35, "gamma": 117.7}, "sites": [["C", "2i", 0.0853, 0.3947, 0.172], ["C", "2i", 0.1662, 0.3193, 0.3349], ["C", "2i", 0.1875, 0.1423, 0.304], ["C", "2i", 0.2221, 0.4248, 0.5199], ["C", "2i", 0.2615, 0.0707, 0.4535], ["C", "2i", 0.2947, 0.3535, 0.6703], ["C", "2i", 0.3143, 0.1757, 0.6372], ["C", "2i", 0.3921, 0.0981, 0.7951], ["H", "2i", 0.0915, 0.7109, 0.9112], ["H", "2i", 0.1315, 0.5553, 0.2166], ["H", "2i", 0.1533, 0.0594, 0.1653], ["H", "2i", 0.1709, 0.3993, 0.0837], ["H", "2i", 0.2166, 0.5664, 0.5515], ["H", "2i", 0.2723, 0.9426, 0.4236], ["H", "2i", 0.3302, 0.4329, 0.7976], ["H", "2i", 0.4741, 0.1273, 0.0497], ["O", "2i", 0.4225, 0.9473, 0.7678], ["O", "2i", 0.4268, 0.1951, 0.9613]]}}, "notes_on_the_results": {"notes": ["DFT reaches this structure both by itself and after a learned potential has taken the relaxation's first steps. No distortion of lower symmetry was looked for, except any that an order of spins or orbitals brings, so the crystal may be unstable against one.", "Its volume ends 6% smaller than in the measured structure from which it began. The calculation leaves out thermal and zero-point expansion.", "The strongest bonds, judged by their lengths, form separate C₈H₈O₂ groups, and the shortest contact between those is H–O at 1.58 Å. Between atoms other than H it is O–O at 2.59 Å.", "No moments survive from a start with parallel spins.", "The band gap is indirect, from the zone-boundary point k = (0.5, −0.5, 0) to the zone-boundary point k = (0, 0.5, −0.5). The least direct gap lies at a point near k = (0.14, −0.19, 0.4). Here k is in the reciprocal axes of the conventional cell."]}, "run_times": {"relaxation_and_ground_state": ["The learned potential PET-MAD, first guess at the structure, which DFT may not use (36 atoms): 25 s on 4 vCPUs (AMD EPYC).", "r²SCAN+rVV10 single point, 2 runs (36 atoms, spin-polarised): 9 s (3×3×3 k-mesh) and 10 s (36 k-points) on 16 vCPUs (AMD EPYC).", "r²SCAN+rVV10 relaxation, 4 runs (36 atoms): from 6 s (36 k-points, 2 steps) to 24 s (3×3×3 k-mesh, 15 steps) on 16 vCPUs (AMD EPYC), summing to 58 s.", "r²SCAN+rVV10 single point with band energies, 3 runs (36 atoms, 36 k-points): from 7 s (bands at 30 k-points) to 9 s (bands at 126 k-points) on 16 vCPUs (AMD EPYC), summing to 24 s.", "Together these used 29 vCPU-minutes."]}}